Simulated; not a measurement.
{"formula": "Ca10(AsO4)6Se", "space_group": "P-3", "property": "spin–orbit splittings at the band edges", "method": {"name": "r²SCAN with spin–orbit coupling", "program": "dft", "known_error": "In our tests on 11 semiconductors with no atom heavier than tellurium, r²SCAN's split-off energies were typically 5% under the measured ones (in Carrier and Wei, arXiv:cond-mat/0403409), while its gaps are usually too narrow, and its spin splittings have had only one test against measurement (Sakano et al., arXiv:1205.3005)."}, "notes": ["The bands, and so the gap, were made self-consistent with spin–orbit coupling, with no atom moved.", "The crystal has an inversion, which with time reversal keeps every level twofold, so no band's spins are split.", "The remaining notes are on the crystal's structure and ground state.", "The gap in r²SCAN is typically 20 to 30% too narrow, by our tests."], "caution": "Some of these results are doubtful; see the notes after them.", "values": {"r²SCAN_gap_without_the_coupling_eV": 3.43, "r²SCAN_gap_with_the_coupling_eV": 3.34, "valence_top_at": "A", "conduction_bottom_at": "Γ", "valence_spin_splitting_meV": 0, "valence_spin_splitting_coefficient_α_eV_Å": 0, "conduction_spin_splitting_meV": 0, "conduction_spin_splitting_coefficient_α_eV_Å": 0}, "structure": {"cell": {"a": 9.757, "c": 6.983}, "sites": [["Ca", "2d", "1/3", "2/3", 0.0012], ["Ca", "2d", "1/3", "2/3", 0.4845], ["Ca", "6g", 0.019, 0.2628, 0.2588], ["As", "6g", 0.025, 0.3995, 0.7513], ["O", "6g", 0.0712, 0.2932, 0.5997], ["O", "6g", 0.1005, 0.402, 0.9683], ["O", "6g", 0.1158, 0.5932, 0.6871], ["O", "6g", 0.1742, 0.688, 0.252], ["Se", "1a", 0, 0, 0]], "relaxed_in": "r²SCAN", "starting_structure": "a guess, made by putting other elements into another crystal's structure, and relaxing or resizing it with learned potentials"}, "ground_state": {"method": "r²SCAN", "program": "dft", "energy_above_hull_meV_per_atom": 0, "magnetic_order": "none"}, "notes_on_the_results": {"notes": ["Without the coupling, the valence edge at A has three levels within 499 meV. With it, the second pair of levels there lies 144 meV lower than the first, and the third 621 meV lower. The closest fit to one threefold level has a split-off energy of 264 meV. That doesn't count as a value, since levels so far apart may be unrelated, and fit by chance.", "Without the coupling, the conduction edge isn't a threefold level that lies clear of the other bands, so it gets no split-off energy."]}, "run_times": {"this_property": ["r²SCAN+SOC single point with band energies (41 atoms, 24 k-points, with a search for the band edges over many further k-points): 47 s on 16 vCPUs (AMD EPYC)."]}}